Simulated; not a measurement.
{"material": "amorphous SiO₂/largely crystalline HfO₂ with an oxide layer of 75% Gd and 25% Ba", "family": "dipole layers between amorphous silica and largely crystalline hafnia", "design": {"dopant": "Ba", "codopant": "Gd", "share": 75}, "added_cations_1e14_per_cm2": {"Ba": 1.81, "Gd": 5.44}, "method": "Learned potentials made this structure. NEP89 quenched the two films, and PET-MAD relaxed them, and then, with every mass set to 25 u, melted the middle of the stack at 5000 K, held it at 3200 K for 4.5 ps, cooled it to 1400 K in 9 ps and then to 100 K, and relaxed it. r²SCAN in VASP at 420 eV (PAW, Γ point, dipole correction) then relaxed it for up to 12 steps, towards 0.12 eV/Å. Atoms tagged 0 stayed where the potentials put them, and those tagged 2 moved as one body. A threshold shift is the vacuum step of a blank, which is the same stack with a layer of HfO₂, less this stack's. The learned potential is poor for open 4f shells, so it melted Y in place of Gd, and only the DFT relaxation tells the two apart. There Gd is trivalent, with its 4f electrons held in the core, so their levels are left out of the gap. Our DFT code has no PAW file of Eu, Gd or Yb with 4f in the core, so VASP calculated these cells. The undoped ones are our DFT code's.", "check_against_measurements": "This method missed its check: for six elements, differences between mean shifts were 0.32 V off, where 0.25 was allowed and predicting no change gives 0.44. That supports a large change's direction, and not its size. The other quantities are unchecked. No measured shift was compared for Ba. Measured with Gd alone, in other stacks: about −0.35 V from a cap of unknown dose, though +0.11 V without the gate's silicon overlayer (Caraveo-Frescas et al., Applied Physics Letters, 2012).", "limits": "There is no silicon channel, gate metal or fixed charge, and the layer was put at the interface by hand. The potentials have no explicit long-range electrostatics. PET-MAD's energies favour large dipoles more than r²SCAN's do, so it probably exaggerates differences between layers. The slab's free faces can set its gap. The melt's height is fixed by an assumed volume for each oxide, which the added thickness mostly repeats.", "note": "This is one small glass. Its step scatters from glass to glass by 0.6 to 1.2 V, depending on the layer, so only the mean of many is a prediction. A state's shares are of its weight inside VASP's PAW spheres, and another division would give other shares.", "zero_of_the_shifts": "The blank only adds HfO₂ to HfO₂, which should shift nothing, yet its vacuum step lies 0.26 ± 0.05 V from that of the stack with no layer, for an unknown cause. So the zero of these shifts is unsure by about that much, and those from the blank were mostly more negative than the measured ones.", "threshold_shift_of_all_cells_V": {"mean": -0.857, "standard_error": 0.074, "cells": 128, "mean_from_the_stack_with_no_layer": -0.592}, "r2SCAN": {"vacuum_step_hafnia_less_silica_eV": -1.285, "slab_gap_eV": 4.424, "highest_filled_state_shares": {"O": 0.9, "Si": 0.0, "Hf": 0.02, "Gd": 0.06, "Ba": 0.02}, "lowest_empty_state_shares": {"O": 0.2, "Si": 0.0, "Hf": 0.61, "Gd": 0.18, "Ba": 0.01}, "threshold_shift_V": -0.375, "largest_force_left_eV_per_angstrom": 0.127, "dopants": {"Ba": {"effective_coordination_number": 5.86, "oxygen_bond_angstrom": 2.728, "share_of_its_oxygens_on_Si": 0.38, "share_of_its_oxygens_on_Hf": 0.77}, "Gd": {"effective_coordination_number": 4.97, "oxygen_bond_angstrom": 2.274, "share_of_its_oxygens_on_Si": 0.35, "share_of_its_oxygens_on_Hf": 0.65}}, "Si_O_Si_bridges": 42, "oxygens_on_one_Si": 12, "O_O_bonds": 0}, "structure_from_the_learned_potentials": {"cell_angstrom": [10.5, 10.5, 29.0], "elements": "O O O O O O Si O O O O Si O Si O O O O O O Si Si O O O Si O O Si Si O O Si O O O Si Si O O O Si O Si O Si O O O O O Si Si Si O O Si Si O Si O Si O Si O O O Si O O O Si O Hf Hf O O Hf O Hf Hf O O Hf O O Hf O O O O O Hf Hf Hf O O O O O O Hf O Hf O O O Hf O Hf O Hf Hf Hf O O Hf O O O O O O Hf O O O O O O O O Hf O O O Hf Hf O O Hf Hf O O Gd O O O O O O Gd O Ba Gd Gd O Ba O Gd Gd O O", "tags": "0111001010010010101010111001010000101100101101000110011100100100110111011222112211222222211111112221222212221112211111212111122211211221212221111111111111111111111", "positions_angstrom": [[5.513, 0.102, 5.371], [9.901, 0.658, 9.765], [10.408, 6.346, 11.898], [6.14, 6.841, 10.193], [1.048, 9.253, 6.134], [4.401, 6.578, 8.259], [4.318, 3.546, 9.521], [0.268, 1.223, 5.33], [4.921, 0.585, 12.236], [9.171, 1.807, 7.316], [7.974, 6.078, 5.202], [7.913, 2.147, 15.26], [6.774, 4.021, 6.18], [9.333, 6.546, 7.943], [9.793, 8.702, 10.792], [2.059, 8.61, 8.448], [2.091, 7.47, 11.022], [5.366, 3.629, 8.262], [9.208, 6.567, 9.567], [2.837, 3.448, 8.821], [5.148, 7.668, 9.204], [8.251, 4.642, 5.98], [4.608, 4.82, 10.518], [8.057, 7.094, 12.141], [4.466, 3.138, 13.08], [6.03, 10.327, 8.385], [4.247, 4.987, 6.217], [6.375, 0.156, 9.938], [10.263, 1.562, 8.468], [2.487, 8.652, 9.983], [8.074, 7.434, 7.389], [4.642, 2.486, 5.962], [9.298, 1.867, 5.696], [9.106, 3.44, 5.258], [10.467, 0.267, 12.303], [2.879, 0.58, 5.87], [6.435, 0.414, 11.581], [1.404, 6.042, 11.297], [4.71, 0.629, 7.844], [7.489, 8.835, 5.275], [2.562, 1.386, 12.677], [4.408, 0.924, 6.254], [2.03, 5.324, 12.579], [3.996, 1.946, 12.127], [7.22, 0.104, 7.331], [7.788, 3.236, 12.404], [5.75, 8.758, 8.148], [9.016, 5.047, 7.369], [2.831, 7.26, 6.314], [1.519, 3.027, 11.056], [1.684, 9.92, 10.596], [1.318, 0.357, 6.25], [1.547, 7.996, 7.041], [1.453, 3.695, 9.618], [6.996, 4.484, 11.652], [1.316, 5.298, 9.871], [7.268, 7.373, 5.955], [4.265, 6.544, 6.637], [5.31, 6.315, 12.65], [5.257, 3.793, 6.649], [1.049, 0.831, 7.787], [5.849, 5.603, 11.269], [5.643, 7.14, 5.995], [7.098, 10.354, 5.719], [4.303, 2.288, 10.542], [4.104, 8.595, 10.095], [0.276, 7.023, 7.323], [0.05, 10.109, 10.843], [7.247, 1.822, 11.799], [0.186, 3.074, 8.863], [8.124, 0.929, 5.058], [9.228, 7.198, 11.08], [5.022, 5.52, 15.618], [0.459, 1.929, 23.512], [0.46, 7.184, 23.51], [5.712, 3.082, 23.933], [8.759, 1.785, 19.121], [2.078, 3.546, 18.737], [9.214, 8.333, 23.934], [9.211, 9.768, 22.406], [0.253, 0.737, 19.806], [8.999, 4.566, 20.278], [2.205, 8.331, 23.936], [7.459, 7.185, 23.515], [7.459, 0.679, 21.925], [3.959, 0.679, 21.923], [2.21, 4.518, 22.413], [5.71, 8.333, 23.942], [9.21, 5.891, 23.883], [5.673, 4.871, 20.223], [3.512, 2.233, 18.849], [0.461, 5.321, 18.56], [5.027, 7.202, 16.506], [1.511, 6.141, 16.848], [7.492, 0.223, 19.566], [10.215, 6.312, 15.838], [7.463, 3.406, 22.118], [3.96, 5.93, 21.928], [0.463, 5.922, 21.93], [9.284, 9.947, 20.321], [0.461, 3.396, 22.121], [3.959, 7.181, 23.514], [5.707, 0.641, 23.88], [2.209, 9.766, 22.405], [4.971, 8.792, 15.112], [0.46, 8.646, 22.112], [2.212, 5.889, 23.884], [5.711, 4.522, 22.409], [0.571, 0.27, 17.906], [4.136, 0.47, 19.604], [3.176, 5.155, 17.971], [5.709, 9.77, 22.411], [9.214, 4.52, 22.412], [7.493, 5.807, 19.804], [3.953, 9.893, 17.888], [5.935, 1.134, 18.547], [9.452, 3.574, 18.369], [5.722, 9.88, 20.342], [2.208, 3.078, 23.941], [6.464, 1.577, 15.737], [3.96, 3.404, 22.124], [7.961, 5.106, 17.999], [2.356, 7.354, 19.826], [3.89, 6.068, 19.742], [0.538, 2.689, 19.675], [9.209, 0.639, 23.878], [3.961, 8.653, 22.125], [0.459, 0.672, 21.927], [5.401, 6.867, 18.502], [2.164, 10.304, 20.074], [7.459, 5.932, 21.93], [2.411, 4.684, 20.363], [2.02, 9.36, 17.458], [9.21, 3.081, 23.938], [5.708, 5.891, 23.883], [0.691, 2.908, 14.302], [7.46, 1.935, 23.508], [0.44, 6.783, 19.887], [7.459, 8.653, 22.124], [2.208, 0.636, 23.877], [3.959, 1.931, 23.509], [0.579, 2.137, 12.502], [7.691, 9.551, 17.955], [2.905, 7.609, 16.635], [6.017, 10.237, 16.709], [1.748, 10.184, 15.701], [6.983, 9.674, 12.418], [8.627, 2.915, 16.549], [9.407, 3.373, 12.226], [2.078, 5.256, 15.184], [0.728, 3.255, 17.196], [0.219, 5.048, 14.066], [0.562, 7.889, 17.925], [5.718, 3.552, 17.462], [3.856, 4.977, 13.831], [8.8, 7.531, 17.276], [8.934, 7.24, 19.532], [2.956, 9.514, 13.555], [7.056, 7.659, 15.946], [0.284, 1.429, 15.963], [6.698, 7.944, 13.587], [8.966, 0.99, 14.882], [7.612, 3.258, 14.052]]}, "structure_after_r2SCAN": {"cell_angstrom": [10.5, 10.5, 29.0], "elements": "O O O O O O Si O O O O Si O Si O O O O O O Si Si O O O Si O O Si Si O O Si O O O Si Si O O O Si O Si O Si O O O O O Si Si Si O O Si Si O Si O Si O Si O O O Si O O O Si O Hf Hf O O Hf O Hf Hf O O Hf O O Hf O O O O O Hf Hf Hf O O O O O O Hf O Hf O O O Hf O Hf O Hf Hf Hf O O Hf O O O O O O Hf O O O O O O O O Hf O O O Hf Hf O O Hf Hf O O Gd O O O O O O Gd O Ba Gd Gd O Ba O Gd Gd O O", "tags": "0111001010010010101010111001010000101100101101000110011100100100110111011222112211222222211111112221222212221112211111212111122211211221212221111111111111111111111", "positions_angstrom": [[5.513, 0.102, 5.371], [9.899, 0.681, 9.777], [10.435, 6.376, 11.832], [6.175, 6.866, 10.124], [1.048, 9.253, 6.134], [4.401, 6.578, 8.259], [4.316, 3.545, 9.51], [0.268, 1.223, 5.33], [4.959, 0.565, 12.206], [9.171, 1.807, 7.316], [7.974, 6.078, 5.202], [7.903, 2.416, 15.092], [6.774, 4.021, 6.18], [9.333, 6.546, 7.943], [9.805, 8.718, 10.765], [2.059, 8.61, 8.448], [2.093, 7.519, 10.983], [5.366, 3.629, 8.262], [9.205, 6.574, 9.551], [2.837, 3.448, 8.821], [5.14, 7.682, 9.185], [8.251, 4.642, 5.98], [4.594, 4.838, 10.486], [8.076, 7.08, 12.102], [4.489, 3.098, 13.084], [6.03, 10.327, 8.385], [4.247, 4.987, 6.217], [6.395, 0.168, 9.915], [10.263, 1.562, 8.468], [2.501, 8.705, 9.966], [8.074, 7.434, 7.389], [4.642, 2.486, 5.962], [9.298, 1.867, 5.696], [9.106, 3.44, 5.258], [10.494, 0.283, 12.311], [2.879, 0.58, 5.87], [6.474, 0.453, 11.541], [1.424, 6.08, 11.202], [4.71, 0.629, 7.844], [7.489, 8.835, 5.275], [2.569, 1.379, 12.579], [4.408, 0.924, 6.254], [2.063, 5.362, 12.463], [4.028, 1.924, 12.102], [7.22, 0.104, 7.331], [7.848, 3.304, 12.207], [5.75, 8.758, 8.148], [9.016, 5.047, 7.369], [2.831, 7.26, 6.314], [1.574, 3.127, 11.025], [1.682, 9.962, 10.573], [1.318, 0.357, 6.25], [1.547, 7.996, 7.041], [1.447, 3.741, 9.571], [7.052, 4.528, 11.443], [1.311, 5.355, 9.766], [7.268, 7.373, 5.955], [4.265, 6.544, 6.637], [5.334, 6.331, 12.54], [5.257, 3.793, 6.649], [1.049, 0.831, 7.787], [5.872, 5.621, 11.168], [5.643, 7.14, 5.995], [7.098, 10.354, 5.719], [4.338, 2.291, 10.526], [4.117, 8.624, 10.085], [0.276, 7.023, 7.323], [0.049, 10.127, 10.849], [7.227, 1.89, 11.718], [0.187, 3.078, 8.848], [8.124, 0.929, 5.058], [9.238, 7.218, 11.045], [5.052, 5.783, 15.439], [0.5, 2.198, 23.223], [0.5, 7.453, 23.221], [5.752, 3.351, 23.645], [8.81, 2.057, 18.856], [2.106, 3.814, 18.464], [9.254, 8.602, 23.646], [9.251, 10.038, 22.118], [0.265, 1.038, 19.566], [8.999, 4.808, 20.008], [2.245, 8.6, 23.648], [7.5, 7.454, 23.226], [7.499, 0.948, 21.637], [3.999, 0.948, 21.635], [2.25, 4.787, 22.125], [5.75, 8.602, 23.654], [9.25, 6.16, 23.595], [5.716, 5.123, 19.965], [3.502, 2.469, 18.526], [0.509, 5.592, 18.352], [5.002, 7.455, 16.329], [1.53, 6.411, 16.648], [7.523, 0.51, 19.307], [10.249, 6.597, 15.642], [7.503, 3.675, 21.83], [4.0, 6.2, 21.64], [0.503, 6.191, 21.642], [9.31, 10.232, 20.055], [0.501, 3.665, 21.832], [3.999, 7.45, 23.226], [5.747, 0.91, 23.592], [2.249, 10.035, 22.116], [4.938, 8.981, 14.91], [0.5, 8.915, 21.823], [2.253, 6.158, 23.596], [5.752, 4.791, 22.12], [0.587, 0.476, 17.724], [4.185, 0.747, 19.336], [3.209, 5.417, 17.723], [5.75, 10.039, 22.122], [9.254, 4.789, 22.124], [7.523, 6.08, 19.556], [4.011, 10.134, 17.657], [5.961, 1.426, 18.322], [9.492, 3.866, 18.134], [5.763, 10.158, 20.074], [2.248, 3.347, 23.653], [6.413, 1.941, 15.532], [4.0, 3.673, 21.835], [8.028, 5.446, 17.744], [2.413, 7.607, 19.569], [3.919, 6.306, 19.499], [0.572, 2.975, 19.402], [9.249, 0.908, 23.59], [4.001, 8.922, 21.837], [0.499, 0.941, 21.638], [5.431, 7.123, 18.302], [2.205, 10.561, 19.788], [7.499, 6.201, 21.642], [2.475, 4.913, 20.096], [2.059, 9.604, 17.329], [9.25, 3.35, 23.65], [5.748, 6.16, 23.594], [0.736, 3.02, 14.127], [7.5, 2.204, 23.219], [0.476, 7.089, 19.642], [7.499, 8.922, 21.835], [2.249, 0.906, 23.588], [3.999, 2.2, 23.221], [0.616, 2.172, 12.389], [7.705, 9.837, 17.718], [2.906, 7.875, 16.429], [6.04, 10.506, 16.42], [1.772, 10.386, 15.562], [7.107, 9.748, 12.357], [8.635, 3.222, 16.335], [9.456, 3.345, 11.98], [2.073, 5.456, 15.036], [0.734, 3.543, 16.945], [0.187, 5.159, 13.95], [0.603, 8.145, 17.753], [5.745, 3.841, 17.267], [3.877, 5.015, 13.711], [8.808, 7.766, 17.06], [8.974, 7.5, 19.344], [2.84, 9.497, 13.467], [7.011, 7.906, 15.793], [0.267, 1.608, 15.809], [6.675, 8.0, 13.491], [8.878, 1.168, 14.792], [7.724, 3.494, 13.845]]}, "run_times": ["melt and quench of 2 cells with the learned potential PET-MAD, 64 runs (163 atoms): 2,073 to 5,103 s each on 4 vCPUs (AMD EPYC, Intel Xeon).", "r²SCAN relaxation in VASP, 128 runs (163 atoms): 1,079 to 4,768 s each on 16 vCPUs (AMD EPYC, Intel Xeon).", "HSE06 single point in VASP, 4 runs (163 atoms): 1,829 to 2,457 s each on 16 vCPUs (AMD EPYC, Intel Xeon)."]}